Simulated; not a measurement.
{"material": "amorphous Si₉Ge₇Te₆₂Se₂₂", "nominal_atomic_percent": {"Ge": 7.0, "Se": 22.0, "Si": 9.0, "Te": 62.0}, "how_its_cells_were_made": "A learned potential (a NEP) cooled 6 melts of about 100 atoms (starting temperature 1200 K) at 0.7 K/ps, under 0.3 GPa, and another, PET-MAD, annealed them. VASP, in r²SCAN+rVV10 without spin, then relaxed each glass's atoms and volume at 0 K. The melts were cooled under a load, which was chosen to bring six trial glasses near their measured densities. So fast a quench leaves more disorder than a real glass has, and the composition may really crystallise or unmix.", "cells": 6, "density": {"method": "The volume that VASP's r²SCAN+rVV10 gave after the learned potential's quench.", "known_error": "It was about 4% under the measured density in 32 chalcogenide glasses and films.", "g_per_cm3": 5.01}, "thermal_conductivity": {"method": "Calculated by the harmonic theory of Allen and Feldman, in r²SCAN+rVV10 without spin, by our plane-wave PAW DFT code. That relaxed each cell's atoms again at its volume, to 0.003 eV/Å, and found its force constants by perturbation theory, at 300 eV and Γ. They were interpolated to 4×4×4 wavevectors, with the long-ranged forces of the Born charges. Those forces are left out in cells 3 and 6, where the filled and empty levels at that k-point, which may be a defect's, lie within 0.5 eV, and the levels there are smeared by 0.05 eV. A mode's diffusivity sums its couplings to the others by the heat flux, and we gave that sum's delta function a Gaussian's standard deviation of 0.29 to 0.3 meV, which is four spacings of the lower half of the modes. The modes have Bose–Einstein statistics, and the structure is frozen at every temperature. Anharmonicity, the long free paths of sound waves, any electrons' heat and a film's interfaces are left out.", "known_error": "It usually reads low, and it failed its check on changes. For about 35 chalcogenide glasses and films at room temperature, it gave a median of about 0.75 of the measured value, and 0.6 to 1.15 for eight in ten. Most bulk selenides read about 0.7, as did Ge₂Sb₂Te₅, the best-measured film, while one laboratory's films and two Te-rich glasses mostly read high. It followed the changes among bulk Ge–Ga–Se glasses, but among like tellurides it did worse than assuming none. Other temperatures are unchecked, and many such glasses soften or crystallise below 600 K.", "numerical_tests": "In tests on about ten chalcogenide cells, another k-point moved the value at 300 K by up to 4%, and the recommended 500 eV by about 1% at most. Leaving out the Born charges' forces lowered it by 2 to 6%. VASP's force constants, with our own sum, gave 7% more in one cell. Twice the atoms moved GeSe₂'s by −1 ± 3%.", "at_300_k_w_per_m_k": 0.122, "its_standard_error_over_the_cells": 0.002, "by_cell_at_300_k_w_per_m_k": {"1": 0.128, "2": 0.121, "3": 0.121, "4": 0.123, "5": 0.115, "6": 0.126}, "thermal_diffusivity_at_300_k_mm2_per_s": 0.107, "by_temperature_w_per_m_k": {"100 K": 0.116, "150 K": 0.12, "200 K": 0.121, "250 K": 0.122, "300 K": 0.122, "400 K": 0.123, "500 K": 0.123, "600 K": 0.123}}, "minimum_thermal_conductivity": {"method": "Cahill and Pohl's formula, for comparison, with the speeds of sound from Voigt's averages of VASP's r²SCAN+rVV10 elastic constants. For those a learned potential proposed how the ions follow a strain.", "known_error": "It reads high. For about 35 chalcogenides, the value at 300 K was a median 1.3 times the measured one, and 1.1 to 2.1 for eight in ten. Such cells' Young's moduli average about 14% under the measured ones, so the speeds are probably a little low.", "longitudinal_and_transverse_speeds_km_per_s": [2.16, 1.19], "at_300_k_w_per_m_k": 0.24, "at_high_temperature_w_per_m_k": 0.24}, "thermodynamics": {"method": "Our harmonic sums over the same r²SCAN+rVV10 modes of our DFT code, at constant volume.", "known_error": "They weren't checked against measurements. They leave out anharmonicity, expansion, the glass transition and the configurational entropy.", "heat_capacity_j_per_g_k": {"100 K": 0.18, "150 K": 0.204, "200 K": 0.217, "250 K": 0.224, "300 K": 0.228, "400 K": 0.233, "500 K": 0.235, "600 K": 0.237}, "vibrational_entropy_at_300_k_j_per_k_and_mole_of_atoms": 45.9, "zero_point_energy_mev_per_atom": 23.8}, "vibrations": {"method": "Our sums over the same harmonic r²SCAN+rVV10 modes and Allen–Feldman diffusivities of our DFT code, with the cells pooled. A participation ratio is 1 where all atoms share a mode's energy equally.", "known_error": "They weren't checked against measurements. In four cells of various glasses, VASP's wavenumbers agreed within about 5 cm⁻¹ (root mean square). So small a cell describes the lowest band poorly, and overstates a localised mode's participation ratio.", "columns": ["per cent of the modes", "their mean diffusivity in mm²/s", "per cent of the conductivity at 300 K", "their mean participation ratio at Γ", "per cent of the infrared intensity at Γ, by the Born charges of cells 1, 2, 4 and 5"], "by_wavenumber_per_cm": {"0 to 50": [23.0, 0.255, 57.5, 0.42, 5.4], "50 to 100": [30.9, 0.115, 34.6, 0.38, 12.7], "100 to 150": [14.6, 0.035, 4.9, 0.17, 13.1], "150 to 200": [13.7, 0.016, 2.1, 0.11, 6.3], "200 to 250": [6.4, 0.006, 0.3, 0.05, 9.1], "250 to 300": [2.3, 0.002, 0.0, 0.03, 5.2], "300 to 350": [1.6, 0.007, 0.1, 0.03, 4.1], "350 to 400": [2.7, 0.013, 0.3, 0.04, 22.4], "400 to 450": [3.2, 0.006, 0.1, 0.04, 16.6], "450 to 500": [1.6, 0.008, 0.1, 0.04, 5.2]}}, "dielectric_response": {"method": "Perturbation theory in r²SCAN+rVV10 by our DFT code, on one shifted k-point, with the ions' part from the harmonic modes at Γ. One soft mode can dominate that part in a cell, so these are medians over cells 1, 2, 4 and 5.", "known_error": "These weren't checked against measurements, and defect levels in a quenched cell's gap can inflate them. In 99 chalcogenide cells the electronic constant was a median 6% above that of a method in VASP, and the static one 9%. In cells 1, 2, 4 and 5, the program warned that the k-points may be too few for this response.", "electronic_dielectric_constant": 12.7, "static_dielectric_constant": 24.2, "mean_born_charges_e": {"Ge": 2.35, "Se": -1.54, "Si": 2.48, "Te": -0.09}}, "run_times": ["r²SCAN+rVV10 relaxation, perturbation theory with a field and Allen–Feldman sums in our DFT code, 4 runs (100 atoms): 2,907 to 3,171 s each on 16 vCPUs (AMD EPYC).", "r²SCAN+rVV10 relaxation, perturbation theory and Allen–Feldman sums in our DFT code, 2 runs (100 atoms): 2,854 to 2,968 s each on 16 vCPUs (AMD EPYC)."]}